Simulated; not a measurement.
{"formula": "Ta1.5Fe0.5B", "space_group": "I4/mcm", "property": "random alloy", "of": {"alloy": "(Ta1-xFex)2B", "x": 0.25}, "method": {"name": "r²SCAN on a special quasirandom cell of 60 atoms, at 0 K and without the entropy of mixing", "program": "The DFT code, and icet 4.0 for the arrangement", "known_error": "We have no test on such alloys, and in our tests on eight alloys of two metals, the mixing energy missed the measured or fitted one by 17 meV per atom on average, and by 48 in Cu–Au."}, "notes": ["In our tests on metals, r²SCAN made strong magnets' moments 14% too large on average, and gave moments to many that have no magnetic order, which can also shift a mixing energy.", "r²SCAN puts the magnetic metals Cr, Fe and Co too low in energy beside many of their compounds, so one that has been made can seem unstable, most of all where that element is among its competing phases. In our tests, the formation energies of CoSb, Co₂P, Zr₂Co, HfCo₂, FeGe, FeSi and Cr₃Si lay about 0.1 to 0.2 eV per atom above measured ones, but those of Pt's alloys with Cr or Fe (CrPt₃, FePt, FePt₃ and Fe₃Pt) lay about as far below."], "caution": "Some of these results are doubtful; see the notes after them.", "structure": {"cell": {"a": 5.621, "c": 4.813}, "sites": [[{"Ta": 0.75, "Fe": 0.25}, "8h", 0.1683, 0.6683, 0], ["B", "4a", 0, 0, 0.25]], "relaxed_in": "r²SCAN", "starting_structure": "one between the relaxed Ta2B and Fe2B, both begun in the structure of Ta2B, which is a measured one from the Crystallography Open Database"}, "values": {"mixing_energy_meV_per_atom": 119.8, "interaction_parameter_eV_per_shared_site": 0.958, "formation_energy_eV_per_atom": -0.381, "net_spin_moment_μB_per_atom": 0.36, "mean_sizes_of_spin_moments_in_atomic_spheres_μB": {"Fe": 2.43}, "density_g_per_cm3": 13.55, "volume_Å3_per_atom": 12.67, "volume_above_vegards_law_percent": 2.5}, "ground_state": {"method": "r²SCAN", "program": "dft", "energy_above_hull_meV_per_atom": 244}, "notes_on_the_results": {"notes": ["The cell didn't keep the structure that is given, since the atoms of one kind of site moved 0.27 Å together, so its values are those of a distorted form.", "By a learned potential, Ta2B would distort in this structure and gain 6 meV per atom. Its energy and volume leave that out, while the alloy's cell was free to distort, so the mixing energy may be too low, and the departure from Vegard's law may be the distortion's.", "Among measured and predicted phases the hull is of Ta3B2 (P4/mbm), Ta2FeB2 (P4/mbm) and TaFe2 (P6_3/mmc), and lies 124 meV per atom below the end members in this structure, from which the mixing energy is taken.", "The mixing energy takes the end members on the cell's own k-points, and would be 119.9 meV per atom with them on their usual meshes. In our tests on small cells of metals, the k-points left errors of up to 4 meV per atom in the mixing energy.", "The cell's spins were started in the ferromagnetic order that was found for Fe2B. No other start was tried, so a lower state may exist, and a real alloy's spins may be disordered. The mixing energy is taken from each end member's own lowest state, which for Ta2B has no moments.", "The structure is the supercell's average, in Ta2B's symmetry, and the atoms lie up to 0.34 Å from its sites. A learned potential took the relaxation's first steps, and DFT finished it.", "The formation energy is relative to ferromagnetic bcc Fe, bcc Ta and α-rhombohedral B."]}, "run_times": {"this_property": ["r²SCAN single point, 5 runs (6 atoms): from 9 s (5×5×5 k-mesh, spin-polarised) to 26 s (1,008 k-points) on 4 vCPUs, summing to 90 s.", "r²SCAN relaxation, 2 runs (6 atoms): 5 s (8×8×8 k-mesh, 5 steps) and 10 s (1,008 k-points, 4 steps) on 16 vCPUs (Intel Xeon).", "r²SCAN single point with band energies (6 atoms, 8×8×8 k-mesh, bands at 248 k-points): 7 s on 16 vCPUs (Intel Xeon).", "r²SCAN single point with density of states (6 atoms, 6×6×6 k-mesh, 12×12×12 k-mesh for the density of states): 18 s on 4 vCPUs (Intel Xeon).", "r²SCAN+SOC single point with density of states (6 atoms, 6×6×6 k-mesh, 12×12×12 k-mesh for the density of states): 19 s on 16 vCPUs (Intel Xeon).", "The learned potential PET-OMat, first guess at the structure, which DFT may not use (6 atoms): 6 s on 4 vCPUs (Intel Xeon).", "r²SCAN single point, 14 runs: from 5 s (6 atoms, 9×9×9 k-mesh, light settings) to 18 s (6 atoms, 12×12×12 k-mesh, spin-polarised) on 4 vCPUs (Intel Xeon), summing to 2.7 min.", "r²SCAN single point, 5 runs: from 14 s (12 atoms, 768 k-points, spin-polarised) to 9.1 min (60 atoms, 144 k-points, spin-polarised) on 16 vCPUs (Intel Xeon), summing to 10 min.", "r²SCAN relaxation, 5 runs (spin-polarised): from 7 s (6 atoms, 9×9×9 k-mesh, 6 steps) to 5.9 min (60 atoms, 60 k-points, 5 steps) on 16 vCPUs (Intel Xeon), summing to 6.7 min.", "r²SCAN relaxation, 2 runs (6 atoms, spin-polarised): 8 s (256 k-points, 2 steps) and 12 s (7×7×7 k-mesh, 6 steps) on 4 vCPUs (Intel Xeon).", "r²SCAN single point with band energies (6 atoms, 12×12×12 k-mesh, bands at 349 k-points, spin-polarised): 8 s on 16 vCPUs (Intel Xeon).", "The learned potential PET-OMat, relaxations of the shaken end members, with the choice of their supercell (60 atoms): 23 s on 4 vCPUs (AMD EPYC).", "icet and the learned potential PET-OMat, search for a special quasirandom structure, and its relaxation to start DFT from (60 atoms): 59 s on 4 vCPUs (AMD EPYC).", "Together these used 5.2 vCPU-hours.", "Of these, the runs added for a random alloy's supercell (methods run: r²SCAN, a learned potential) used 5.1 vCPU-hours.", "A calculation may also rest on runs that weren't added for it.", "Its runs, timed or not, include those on its pure end members."]}}